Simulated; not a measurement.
{"material": "amorphous SiO₂/largely crystalline HfO₂ with an oxide layer of 75% Ge and 25% Y", "family": "dipole layers between amorphous silica and largely crystalline hafnia", "design": {"dopant": "Ge", "codopant": "Y", "share": 25}, "added_cations_1e14_per_cm2": {"Ge": 5.44, "Y": 1.81}, "method": "Learned potentials made this structure. NEP89 quenched the two films, and PET-MAD relaxed them, and then, with every mass set to 25 u, melted the middle of the stack at 5000 K, held it at 3200 K for 4.5 ps, cooled it to 1400 K in 9 ps and then to 100 K, and relaxed it. r²SCAN at 500 eV (PAW, Γ point, dipole correction) then relaxed it for up to 12 steps, towards 0.12 eV/Å. Atoms tagged 0 stayed where the potentials put them, and those tagged 2 moved as one body. The undoped stacks' and crystalline oxides' values were calculated beforehand in the DFT code, with the same PAW files. A threshold shift is the vacuum step of a blank, which is the same stack with a layer of HfO₂, less this stack's.", "check_against_measurements": "This method missed its check: for six elements, differences between mean shifts were 0.32 V off, where 0.25 was allowed and predicting no change gives 0.44. That supports a large change's direction, and not its size. The other quantities are unchecked. No measured shift was compared for Ge. Measured with Y alone, in other stacks: −0.14 V for 0.1 nm of its oxide, and −0.22 V for 0.7 nm (Zheng et al., IEEE Transactions on Electron Devices, 2022).", "limits": "There is no silicon channel, gate metal or fixed charge, and the layer was put at the interface by hand. The potentials have no explicit long-range electrostatics. PET-MAD's energies favour large dipoles more than r²SCAN's do, so it probably exaggerates differences between layers. The slab's free faces can set its gap. The melt's height is fixed by an assumed volume for each oxide, which the added thickness mostly repeats.", "note": "This is one small glass. Its step scatters from glass to glass by 0.6 to 1.2 V, depending on the layer, so only the mean of many is a prediction. A state's shares are as the DFT code divides it among the atoms, and another division would give other shares.", "zero_of_the_shifts": "The blank only adds HfO₂ to HfO₂, which should shift nothing, yet its vacuum step lies 0.26 ± 0.05 V from that of the stack with no layer, for an unknown cause. So the zero of these shifts is unsure by about that much, and those from the blank were mostly more negative than the measured ones. This layer's mean shift is negative from the blank and positive from the stack with no layer, so the calculation doesn't show which way it moves a threshold.", "threshold_shift_of_all_cells_V": {"mean": -0.084, "standard_error": 0.071, "cells": 126, "mean_from_the_stack_with_no_layer": 0.177}, "r2SCAN": {"vacuum_step_hafnia_less_silica_eV": -0.146, "slab_gap_eV": 3.572, "highest_filled_state_shares": {"O": 0.94, "Si": 0.0, "Hf": 0.06, "Y": 0.0, "Ge": 0.0}, "lowest_empty_state_shares": {"O": 0.62, "Si": 0.1, "Hf": 0.05, "Y": 0.02, "Ge": 0.21}, "threshold_shift_V": -0.822, "largest_force_left_eV_per_angstrom": 0.101, "dopants": {"Ge": {"effective_coordination_number": 3.96, "oxygen_bond_angstrom": 1.744, "share_of_its_oxygens_on_Si": 0.52, "share_of_its_oxygens_on_Hf": 0.48}, "Y": {"effective_coordination_number": 4.73, "oxygen_bond_angstrom": 2.234, "share_of_its_oxygens_on_Si": 0.25, "share_of_its_oxygens_on_Hf": 0.62}}, "Si_O_Si_bridges": 37, "oxygens_on_one_Si": 22, "O_O_bonds": 0}, "structure_from_the_learned_potentials": {"cell_angstrom": [10.5, 10.5, 29.0], "elements": "O O O Si O O Si O O Si Si Si O O Si Si O Si O Si O Si Si Si O O Si O Si O O O Si Si O O Si O O Si O O Si O O O O O O O O O O Si O Si Si O O Si O O O O O O O O Si O O O O Hf Hf O O O O O O O O Hf Hf O O Hf O O O Hf O O O O Hf Hf O O O O Hf O Hf O O O Hf O Hf Hf O O O O O Hf Hf Hf O O O Hf Hf O O Hf O Hf O O O Hf O Hf O O O O Hf O Hf O Y O O O O Ge Ge O O O Ge O O O O Ge Ge O O O O Ge Y", "tags": "01101111001111000100001000001101110101111011110100001100111001111000101021211221222121121211111111222211122221221211122112212211122222112112221111111111111111111111111", "positions_angstrom": [[9.99, 1.163, 5.272], [7.405, 1.059, 10.834], [0.683, 2.175, 16.444], [6.334, 0.602, 7.061], [10.164, 8.275, 9.248], [0.575, 8.444, 13.814], [1.202, 6.948, 13.896], [0.596, 0.045, 9.312], [8.33, 4.993, 7.764], [7.31, 4.896, 9.028], [0.547, 1.677, 9.081], [4.493, 8.766, 9.755], [5.435, 9.914, 10.415], [2.135, 1.712, 9.672], [10.016, 8.405, 7.652], [2.273, 7.023, 6.882], [2.165, 5.665, 5.983], [10.484, 1.575, 15.051], [5.89, 4.426, 8.348], [10.462, 2.546, 6.061], [2.137, 4.033, 8.053], [7.879, 7.685, 5.838], [4.053, 4.0, 11.551], [8.198, 4.75, 6.147], [9.816, 9.944, 7.151], [5.176, 10.099, 6.509], [4.969, 8.501, 6.731], [7.59, 0.715, 6.043], [3.591, 4.114, 14.38], [6.932, 6.202, 9.948], [8.616, 7.689, 7.276], [5.263, 5.121, 11.772], [0.222, 5.974, 11.382], [9.413, 8.584, 10.652], [2.608, 6.528, 8.406], [9.605, 7.158, 11.373], [9.007, 10.452, 5.826], [3.073, 4.2, 12.842], [3.308, 4.569, 10.243], [6.954, 10.254, 10.005], [0.846, 0.611, 14.083], [3.49, 7.952, 6.287], [5.88, 6.495, 11.158], [7.871, 8.971, 10.344], [10.089, 2.282, 10.244], [4.346, 2.702, 14.602], [8.546, 9.016, 5.074], [1.439, 6.484, 12.343], [6.987, 0.029, 8.426], [0.841, 7.789, 6.931], [8.214, 6.169, 5.304], [1.482, 3.083, 5.7], [4.667, 7.478, 10.734], [6.596, 7.688, 16.262], [6.249, 7.796, 5.993], [5.566, 3.624, 6.949], [2.234, 5.163, 9.214], [6.565, 6.986, 12.597], [4.798, 2.598, 11.64], [2.477, 4.132, 6.468], [10.492, 2.224, 7.643], [7.774, 3.762, 10.061], [3.056, 9.486, 9.562], [2.0, 10.301, 11.742], [5.928, 0.512, 14.76], [5.664, 2.043, 7.261], [4.088, 3.887, 6.32], [4.992, 8.235, 8.32], [2.027, 0.099, 10.138], [6.736, 4.058, 5.9], [0.837, 5.484, 9.97], [9.41, 3.754, 5.717], [3.536, 0.414, 21.912], [4.047, 4.123, 19.541], [2.124, 5.671, 22.397], [4.656, 5.353, 14.653], [0.238, 0.086, 18.455], [8.744, 2.172, 23.876], [8.746, 9.168, 23.877], [10.019, 9.233, 20.469], [1.009, 0.421, 22.111], [6.26, 3.922, 22.112], [0.687, 9.172, 23.923], [7.101, 4.451, 16.557], [10.04, 0.42, 23.504], [7.482, 5.693, 20.293], [7.479, 9.213, 20.2], [2.125, 9.171, 22.397], [2.341, 1.795, 20.3], [8.745, 5.672, 23.879], [6.776, 2.556, 16.296], [8.946, 3.998, 19.912], [7.63, 2.166, 20.272], [2.43, 4.278, 15.447], [2.377, 5.7, 20.047], [3.003, 9.699, 15.58], [3.451, 7.534, 19.469], [7.362, 0.417, 16.174], [8.788, 7.415, 21.919], [3.495, 9.169, 23.87], [8.788, 0.416, 21.92], [0.686, 2.172, 23.924], [6.583, 7.408, 19.727], [4.87, 8.914, 19.679], [0.56, 4.328, 15.96], [6.261, 0.423, 22.111], [3.535, 3.918, 21.913], [1.007, 3.921, 22.109], [4.788, 7.421, 23.498], [8.331, 2.589, 12.61], [7.376, 9.172, 22.404], [2.123, 2.172, 22.396], [5.513, 0.657, 17.682], [5.934, 2.171, 23.925], [0.18, 5.823, 14.532], [8.942, 4.387, 15.733], [5.179, 7.998, 15.552], [4.788, 0.42, 23.497], [10.04, 3.92, 23.503], [9.056, 4.205, 13.652], [2.365, 9.307, 20.157], [1.01, 7.42, 22.11], [6.261, 7.422, 22.113], [6.495, 2.245, 18.51], [4.788, 3.921, 23.498], [5.935, 5.67, 23.926], [6.696, 7.015, 17.743], [8.925, 0.352, 19.81], [9.015, 0.987, 15.244], [7.375, 2.172, 22.403], [3.493, 2.169, 23.867], [3.495, 5.672, 23.868], [0.688, 5.67, 23.923], [10.04, 7.42, 23.502], [10.168, 5.514, 20.298], [3.934, 0.423, 19.734], [3.537, 7.417, 21.912], [4.912, 2.22, 19.851], [0.358, 5.064, 17.755], [8.785, 3.919, 21.92], [7.375, 5.672, 22.405], [5.934, 9.173, 23.924], [1.373, 1.976, 18.553], [4.858, 6.143, 19.745], [6.088, 2.116, 13.297], [5.445, 4.018, 18.054], [2.596, 3.588, 18.355], [8.0, 3.878, 18.189], [0.038, 3.02, 14.255], [3.447, 8.083, 15.882], [0.773, 9.192, 19.352], [1.095, 7.6, 18.659], [7.563, 8.944, 16.18], [8.04, 0.83, 18.074], [0.702, 9.887, 12.858], [10.144, 2.372, 19.589], [6.973, 4.286, 13.892], [9.879, 9.762, 11.697], [7.056, 6.364, 15.335], [6.121, 5.844, 13.862], [8.5, 2.438, 10.88], [2.537, 7.029, 14.797], [2.899, 0.682, 18.061], [9.865, 4.765, 11.987], [3.411, 7.481, 17.517], [0.842, 5.92, 19.163], [4.068, 0.954, 16.054]]}, "structure_after_r2SCAN": {"cell_angstrom": [10.5, 10.5, 29.0], "elements": "O O O Si O O Si O O Si Si Si O O Si Si O Si O Si O Si Si Si O O Si O Si O O O Si Si O O Si O O Si O O Si O O O O O O O O O O Si O Si Si O O Si O O O O O O O O Si O O O O Hf Hf O O O O O O O O Hf Hf O O Hf O O O Hf O O O O Hf Hf O O O O Hf O Hf O O O Hf O Hf Hf O O O O O Hf Hf Hf O O O Hf Hf O O Hf O Hf O O O Hf O Hf O O O O Hf O Hf O Y O O O O Ge Ge O O O Ge O O O O Ge Ge O O O O Ge Y", "tags": "01101111001111000100001000001101110101111011110100001100111001111000101021211221222121121211111111222211122221221211122112212211122222112112221111111111111111111111111", "positions_angstrom": [[9.99, 1.163, 5.272], [7.365, 1.117, 10.795], [0.777, 2.152, 16.318], [6.334, 0.602, 7.061], [10.157, 8.287, 9.248], [0.751, 8.361, 13.749], [1.371, 6.857, 13.709], [0.59, 0.048, 9.309], [8.33, 4.993, 7.764], [7.31, 4.896, 9.028], [0.558, 1.676, 9.07], [4.481, 8.781, 9.739], [5.426, 9.922, 10.406], [2.15, 1.715, 9.623], [10.016, 8.405, 7.652], [2.273, 7.023, 6.882], [2.165, 5.665, 5.983], [10.583, 1.551, 14.934], [5.89, 4.426, 8.348], [10.462, 2.546, 6.061], [2.137, 4.033, 8.053], [7.879, 7.685, 5.838], [4.017, 4.048, 11.57], [8.198, 4.75, 6.147], [9.816, 9.944, 7.151], [5.176, 10.099, 6.509], [4.969, 8.501, 6.731], [7.59, 0.715, 6.043], [3.709, 4.129, 14.444], [6.926, 6.234, 9.894], [8.616, 7.689, 7.276], [5.262, 5.132, 11.668], [0.171, 5.958, 11.257], [9.409, 8.581, 10.66], [2.608, 6.528, 8.406], [9.538, 7.123, 11.328], [9.007, 10.452, 5.826], [3.163, 4.337, 12.929], [3.165, 4.597, 10.314], [6.943, 10.278, 10.007], [0.985, 0.54, 14.057], [3.49, 7.952, 6.287], [5.858, 6.517, 11.095], [7.88, 9.022, 10.37], [10.104, 2.295, 10.217], [4.355, 2.656, 14.555], [8.546, 9.016, 5.074], [1.452, 6.465, 12.122], [6.987, 0.029, 8.426], [0.841, 7.789, 6.931], [8.214, 6.169, 5.304], [1.482, 3.083, 5.7], [4.625, 7.489, 10.704], [6.783, 7.637, 16.086], [6.249, 7.796, 5.993], [5.566, 3.624, 6.949], [2.179, 5.174, 9.2], [6.541, 7.028, 12.512], [4.723, 2.629, 11.633], [2.477, 4.132, 6.468], [10.492, 2.224, 7.643], [7.779, 3.782, 10.077], [3.057, 9.501, 9.486], [2.058, 10.292, 11.687], [5.997, 0.465, 14.569], [5.664, 2.043, 7.261], [4.088, 3.887, 6.32], [4.992, 8.235, 8.32], [2.045, 0.108, 10.094], [6.736, 4.058, 5.9], [0.715, 5.495, 9.806], [9.41, 3.754, 5.717], [3.656, 0.344, 21.701], [4.147, 4.055, 19.366], [2.243, 5.601, 22.186], [4.933, 5.22, 14.765], [0.356, 0.016, 18.229], [8.864, 2.102, 23.666], [8.866, 9.098, 23.667], [10.124, 9.161, 20.249], [1.128, 0.352, 21.901], [6.379, 3.853, 21.901], [0.806, 9.102, 23.713], [7.141, 4.45, 16.423], [10.16, 0.351, 23.293], [7.599, 5.626, 20.073], [7.577, 9.151, 19.976], [2.244, 9.101, 22.187], [2.453, 1.711, 20.109], [8.865, 5.603, 23.668], [6.885, 2.565, 16.047], [9.087, 3.945, 19.702], [7.74, 2.109, 20.068], [2.56, 4.344, 15.514], [2.488, 5.636, 19.862], [3.151, 9.529, 15.375], [3.554, 7.461, 19.231], [7.433, 0.402, 15.992], [8.907, 7.346, 21.709], [3.614, 9.099, 23.659], [8.908, 0.347, 21.71], [0.806, 2.102, 23.714], [6.693, 7.327, 19.543], [4.955, 8.856, 19.416], [0.649, 4.292, 15.866], [6.38, 0.354, 21.901], [3.654, 3.848, 21.703], [1.126, 3.851, 21.898], [4.907, 7.351, 23.288], [8.433, 2.492, 12.598], [7.496, 9.102, 22.194], [2.242, 2.102, 22.186], [5.669, 0.618, 17.404], [6.054, 2.102, 23.714], [0.368, 5.764, 14.406], [9.034, 4.368, 15.606], [5.366, 7.876, 15.329], [4.907, 0.35, 23.287], [10.16, 3.851, 23.292], [9.143, 4.158, 13.573], [2.465, 9.237, 19.941], [1.129, 7.35, 21.9], [6.381, 7.353, 21.903], [6.609, 2.205, 18.316], [4.907, 3.851, 23.287], [6.054, 5.601, 23.715], [6.829, 6.918, 17.544], [9.027, 0.281, 19.602], [9.108, 0.979, 15.08], [7.494, 2.102, 22.193], [3.612, 2.099, 23.657], [3.614, 5.602, 23.658], [0.807, 5.6, 23.713], [10.16, 7.35, 23.292], [10.277, 5.476, 20.197], [4.039, 0.348, 19.559], [3.656, 7.347, 21.702], [5.021, 2.142, 19.634], [0.346, 4.931, 17.695], [8.905, 3.85, 21.71], [7.495, 5.602, 22.195], [6.054, 9.104, 23.714], [1.482, 1.908, 18.391], [4.962, 6.088, 19.546], [6.117, 2.127, 13.215], [5.538, 3.976, 17.867], [2.685, 3.534, 18.208], [8.07, 3.809, 18.014], [0.166, 2.983, 14.127], [3.623, 7.92, 15.647], [0.878, 9.12, 19.129], [1.235, 7.513, 18.46], [7.692, 8.931, 16.041], [8.153, 0.806, 17.873], [0.806, 9.825, 12.831], [10.258, 2.295, 19.42], [7.073, 4.311, 13.621], [9.941, 9.708, 11.718], [7.315, 6.358, 15.144], [6.244, 5.863, 13.785], [8.526, 2.447, 10.869], [2.814, 6.909, 14.437], [3.023, 0.624, 17.868], [9.884, 4.719, 11.876], [3.546, 7.298, 17.265], [0.93, 5.861, 19.033], [4.12, 0.826, 15.869]]}, "run_times": ["melt and quench of 2 cells with the learned potential PET-MAD, 64 runs (167 atoms): 2,322 to 6,673 s each on 4 vCPUs (AMD EPYC, Intel Xeon).", "r²SCAN relaxation, 127 runs (167 atoms): 107 to 737 s each on 16 vCPUs (AMD EPYC, Intel Xeon).", "HSE06 single point, 4 runs (167 atoms): 471 to 529 s each on 16 vCPUs (AMD EPYC)."]}